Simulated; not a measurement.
{"step": "cyclo[C(C(C)(CH3))CCC(C)CHCH]* → CH3C(C)C(CC)CHCHCC*", "face": "Ru(0001)", "about": "Part of a network of reactions for the thermal atomic layer deposition of Ru on itself. The slab was cut from the crystal at rev-vdW-DF2's lattice (a = 2.711, c = 4.276 Å), and is 6.4 Å thick, with its lowest 50% of atoms held. In rev-vdW-DF2's tests of this slab with Cl, CO and an adatom, a finer k-mesh than the energies' moved an energy of adsorption by up to 0.01 eV (0.5%), a wider cell (where the site was the same) by 0.01 eV (0.6%), and more held layers by 0.07 eV (3.3%), where the percentages are of those energies' mean size.", "method": "Plane-wave PAW DFT in our DFT code. rev-vdW-DF2 made the structures and vibrations, from starts that learned potentials proposed, and r²SCAN+rVV10, optB88-vdW and RPBE are single points on those structures. optB88-vdW is close kin to rev-vdW-DF2, so their agreement shows little, and RPBE has no dispersion, so it binds large fragments too weakly. A star marks what is adsorbed. Each fragment is alone in its cell on a clean face, where a film that grows is crowded and rough. Energies are electronic, with no zero-point energy unless they say so. The slab is Ru100, with its lowest 50 atoms held, in a cell of 1.59 nm² by 25 Å, with a dipole correction. Its k-mesh is 2×2 shifted for structures and 3×3 shifted for energies, which are extrapolated from a Gaussian smearing of 0.2 eV. Each energy had a search for lower electronic states. rev-vdW-DF2's also tested for a magnet, and the other methods have spin only where it found one. Wavenumbers are with the slab held still, so by the reduced mass the stretch of a bond to one of its atoms is too low, by up to about half where that atom is much the lighter. Reactants and products are each at their lowest found, and apart, from runs that aren't among those timed here. Atoms count as bonded within 1.22 times the sum of their covalent radii plus 0.1 Å, and hollows of different stacking aren't told apart.", "search": "The learned potential PET-MAD began 18 scans and 40 guesses with the bonds half made, and refined the lowest, which it also tried at 24 other places. Another learned potential climbed from 32 copies of the lowest tops. DFT tried 3 of the lowest paths, and a lower one may exist. Moves between sites and conformers are taken to be faster than the step. One calculator jumped between all these structures, which is the likely cause of any warning on its trajectory's energy.", "known_errors": ["Against 15 barriers of small molecules on Ru, Rh, Ir and NiAl, derived from measurements (three are those of functionals that match molecular beams, one of them RPBE), the mean absolute error was 0.41 eV (46% of the mean size) in rev-vdW-DF2, 0.50 (55%) in r²SCAN+rVV10, 0.35 (39%) in optB88-vdW and 0.16 (18%) in RPBE. On average rev-vdW-DF2 put the 7 from the gas 0.56 eV (77%) too low, the 5 splittings on the surface 0.29 eV (31%) too low and the 3 recombinations 0.28 eV (22%) too high. In rev-vdW-DF2, 29 differences between them of over 0.2 eV (0.87 on average) were 58% off, and 86% had the right sign. So rev-vdW-DF2 missed our pass mark (0.2 eV and 25%, with differences under 50% off and 85% right in sign). RPBE met it. Trends between faces are barely tested. No measured case had a halogen, a precursor or a large ligand, or was on Mo or a silicide.", "A random 162 steps were searched again on PET-MAD alone, about three times as hard and from another seed. In rev-vdW-DF2 its top was over 0.1 eV lower (about 14% of a typical barrier) in 24, and that much higher in 11. Only 10 of the lower ones were converged saddles that lead to the products, and those were at most 0.5 eV lower.", "As a test of the program alone, VASP made r²SCAN+rVV10 single points on the same structures for 1099 steps of smaller fragments without spin. Its barriers differed from our DFT code's by a mean 0.004 eV (0.6% of their mean size), and by at most 0.03."], "outcome": "The top is a saddle that was converged on DFT's forces, with a negative curvature along its mode. DFT relaxations from its two sides gave the structures before and after it. Those could stop at 0.05 eV/Å, so either may be a shelf and no true minimum.", "top_above_the_reactants_eV": {"rev-vdW-DF2": 0.84, "r²SCAN+rVV10": 0.86, "optB88-vdW": 0.94, "RPBE": 0.96, "range": "0.12 eV, 13% of their mean size (0.10 eV without RPBE)"}, "reaction_energy_eV": {"rev-vdW-DF2": -0.13, "r²SCAN+rVV10": -0.28, "optB88-vdW": 0.06, "RPBE": 0.25, "range": "0.53 eV, 294% of their mean size (0.34 eV without RPBE)", "signs": "differ"}, "rates": {"about": "By transition-state theory, at kT/h over the highest in free energy of the top and the two sides, with no tunnelling, diffusion or count of equivalent paths. Where two fragments meet, a constant is per site, and is to be multiplied by both coverages. The adsorbate's atoms vibrate harmonically on a rigid slab, with imaginary modes and those under 50 cm⁻¹ raised to that, which understates the entropy of what is loosely bound.", "°C": [200, 300, 400], "forward": {"rev-vdW-DF2_zero_point_change_to_the_top_eV": -0.11, "rev-vdW-DF2_prefactor_over_the_top_at_300_°C_per_s": "9.4e+12", "log10_rate_constant_per_s": {"rev-vdW-DF2": [5.1, 6.5, 7.6], "r²SCAN+rVV10": [4.9, 6.4, 7.5], "optB88-vdW": [4.1, 5.7, 6.9], "RPBE": [3.8, 5.5, 6.7], "range": [1.3, 1.0, 0.9], "range_without_RPBE": [1.0, 0.8, 0.7]}}, "backward": {"rev-vdW-DF2_zero_point_change_to_the_top_eV": 0.0, "rev-vdW-DF2_prefactor_over_the_top_at_300_°C_per_s": "1.1e+13", "log10_rate_constant_per_s": {"rev-vdW-DF2": [2.7, 4.5, 5.8], "r²SCAN+rVV10": [1.0, 3.1, 4.6], "optB88-vdW": [3.8, 5.4, 6.6], "RPBE": [5.6, 6.9, 7.8], "range": [4.6, 3.8, 3.2], "range_without_RPBE": [2.8, 2.3, 2.0]}}}, "in_rev-vdW-DF2": {"apart": {"cyclo[C(C(C)(CH3))CCC(C)CHCH]*": "C to 3 Ru (×2); C to 1 Ru (×2); C to 2 Ru", "CH3C(C)C(CC)CHCHCC*": "C to 3 Ru (×5); C to 1 Ru (×4)"}, "along_the_path": {"before": {"eV_against_the_top_on_the_structures_mesh": -0.55, "parting_C2–C3_Å": 1.49, "bonded": "C to 3 Ru (×3); C to 2 Ru; C to 1 Ru"}, "top": {"eV_against_the_top_on_the_structures_mesh": 0.0, "parting_C2–C3_Å": 1.98, "bonded": "C to 3 Ru (×3); C to 2 Ru (×2); C to 1 Ru"}, "after": {"eV_against_the_top_on_the_structures_mesh": -0.46, "parting_C2–C3_Å": 2.68, "bonded": "C to 3 Ru (×3); C to 2 Ru (×2); C to 1 Ru (×2)"}}, "at_the_top": {"bonds_to_the_slab_Å": {"C1–Ru(s)": [1.99, 2.08, 2.11], "C2–Ru(s)": [2.37, 2.38], "C3–Ru(s)": [2.05, 2.09, 2.1], "C4–Ru(s)": [2.11, 2.18], "C6–Ru(s)": [2.45], "C7–Ru(s)": [2.0, 2.03, 2.13]}, "own_bonds_Å": {"C1–C2": 1.38, "C3–C4": 1.42, "C4–C5": 1.44, "C5–C6": 1.46, "C6–C7": 1.43, "C6–C8": 1.5, "C5–C12": 1.43, "C2–C14": 1.43, "C12–C14": 1.38}, "bader_charge_e": -1.65, "bader_charges_e": {"C1": -0.47, "C2": -0.18, "C3": -0.47, "C4": -0.25, "C5": 0.01, "C6": -0.04, "C7": -0.48, "C8": 0.03, "C12": -0.0, "C14": 0.03}, "work_function_eV": {"clean": 5.29, "with_it": 4.77}, "d_band_centre_of_the_bonded_atoms_when_clean_eV": -1.46, "largest_move_of_a_slab_atom_Å": 0.23, "wavenumbers_cm-1": "334i 83 119 175 193 219 244 257 277 294 378 389 401 450 464 494 501 550 568 576 626 704 730 826 886 940 959 998 1027 1144 1198 1261 1290 1320 1343 1352 1420 1426 1454 1458 2921 2985 3019 3052 3084", "structure_Å": "C1 0.00 0.00 1.33; C2 0.02 -1.24 1.94; C3 -1.30 -2.57 1.31; C4 -0.87 -3.88 1.66; C5 0.22 -4.21 2.54; C6 0.71 -5.57 2.41; C7 0.02 -6.34 1.44; C8 1.70 -6.16 3.38; H9 2.02 -7.15 3.04; H10 2.59 -5.52 3.48; H11 1.24 -6.26 4.38; C12 0.77 -3.18 3.36; H13 1.43 -3.46 4.19; C14 0.62 -1.83 3.09; H15 1.12 -1.11 3.75; Ru(s) 1.44 -0.87 0.07; Ru(s) 0.01 1.56 0.11; Ru(s) -1.43 -0.86 0.10; Ru(s) -2.80 -3.20 0.05; Ru(s) 0.11 -3.22 -0.09; Ru(s) -1.33 -5.44 0.22; Ru(s) 1.44 -5.54 0.08; Ru(s) 0.00 -7.84 0.11"}}, "run_times": ["a search for a fragment's poses with the learned potential PET-MAD (115 atoms): 1,113 s on 16 vCPUs (AMD EPYC).", "a search for a step's saddles with the learned potential PET-MAD (115 atoms): 680 s on 16 vCPUs (AMD EPYC).", "rev-vdW-DF2 search for a saddle and its ends in our DFT code, with the learned potential PET-MAD choosing the steps, 2 runs (115 atoms): 870 to 1,379 s each on 16 vCPUs (AMD EPYC).", "rev-vdW-DF2 relaxation of a slab in our DFT code (100 atoms): 82 s on 16 vCPUs (AMD EPYC).", "rev-vdW-DF2 single point on a slab in our DFT code, with a search for lower electronic states, 3 runs (100 to 115 atoms): 47 to 1,350 s each on 16 vCPUs (AMD EPYC).", "r²SCAN+rVV10 single point on a slab in our DFT code, with a search for lower electronic states, 2 runs (100 to 115 atoms): 266 to 564 s each on 16 vCPUs (AMD EPYC).", "optB88-vdW single point on a slab in our DFT code, with a search for lower electronic states, 2 runs (100 to 115 atoms): 78 to 151 s each on 16 vCPUs (AMD EPYC).", "RPBE single point on a slab in our DFT code, with a search for lower electronic states, 2 runs (100 to 115 atoms): 54 to 159 s each on 16 vCPUs (AMD EPYC).", "searches for saddles and their ends with a learned potential, and not DFT (115 atoms): 18 s on one shared H100.", "rev-vdW-DF2 force constants of an adsorbate by finite differences in our DFT code, 3 runs (115 atoms): 1,374 to 1,540 s each on 16 vCPUs (AMD EPYC)."]}